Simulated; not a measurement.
{"formula": "Ni5Cu", "space_group": "P4/mmm", "property": "Bader charges", "method": {"name": "r²SCAN, with Bader's analysis of the density", "program": "our DFT code", "known_error": "In our tests on over 100 crystals, our DFT code's and VASP's mean charges of an element differed by 0.01 e in the median, and by about 0.3 e at most, in perchlorates, where our DFT code's match a calculation with all the electrons."}, "notes": ["A Bader charge is not an oxidation state: in a salt it's usually smaller, and in an alloy it also counts how the atoms share the space.", "Our own script averages the atoms' charges, and gives any maximum of the density on a bond between two like atoms of a non-metal or metalloid to those atoms.", "Electrons between the atoms, as in an electride, count as an atom's unless the density has a maximum there.", "The remaining notes are on the crystal's structure and ground state.", "r²SCAN can give a metal moments that are too large, or that the real one lacks, and can choose the wrong order."], "caution": "The crystal's structure or ground state is in some doubt; see the notes after the results.", "structure": {"cell": {"a": 2.47, "c": 10.478}, "sites": [["Ni", "1a", 0, 0, 0], ["Ni", "2g", 0, 0, 0.3281], ["Ni", "2h", 0.5, 0.5, 0.1656], ["Cu", "1d", 0.5, 0.5, 0.5]], "relaxed_in": "r²SCAN", "starting_structure": "a calculated one from the Alexandria database"}, "values": {"mean_charges_e": {"Ni": 0.0, "Cu": 0.02}, "mean_basin_volumes_Å3": {"Ni": 10.6, "Cu": 10.8}}, "ground_state": {"method": "r²SCAN", "program": "our DFT code", "energy_above_hull_meV_per_atom": 24, "magnetic_order": "ferromagnetic", "kind_of_order_is_decided_in_this_method": false}, "notes_on_the_results": {"notes": ["The remaining notes are on the crystal's structure and ground state.", "The magnetic order is undecided, since the lowest states are too close to rank with confidence."]}, "run_times": {"this_property": ["Our DFT code, r²SCAN single point with Bader charges (6 atoms, 1,568 k-points, spin-polarised): 53 s on 4 vCPUs (AMD EPYC)."]}}